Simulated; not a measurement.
{"formula": "N", "space_group": "P4_2/mnm", "property": "spin–orbit splittings at the band edges", "method": {"name": "r²SCAN with spin–orbit coupling", "program": "dft", "known_error": "In our tests on 11 semiconductors with no atom heavier than tellurium, r²SCAN's split-off energies were typically 5% under the measured ones (in Carrier and Wei, arXiv:cond-mat/0403409), while its gaps are usually too narrow, and its spin splittings have had only one test against measurement (Sakano et al., arXiv:1205.3005)."}, "notes": ["The bands, and so the gap, were made self-consistent with spin–orbit coupling, with no atom moved.", "The crystal has an inversion, which with time reversal keeps every level twofold, so no band's spins are split.", "The remaining notes are on the crystal's structure and ground state.", "In a crystal of molecules, the gap in r²SCAN+rVV10 was typically 35 to 45% narrower than by G₀W₀ in our tests."], "structure": {"cell": {"a": 3.963, "c": 5.131}, "sites": [["N", "4f", 0.0975, 0.0975, 0]], "relaxed_in": "r²SCAN+rVV10", "starting_structure": "a calculated one from the Materials Project"}, "values": {"r²SCAN_gap_without_the_coupling_eV": 7.5, "r²SCAN_gap_with_the_coupling_eV": 7.5, "valence_top_at": "A", "conduction_bottom_at": "Γ", "valence_spin_splitting_meV": 0, "valence_spin_splitting_coefficient_α_eV_Å": 0, "conduction_spin_splitting_meV": 0, "conduction_spin_splitting_coefficient_α_eV_Å": 0}, "measured": ["Measured on N2 (Pa-3): optical gap 8.5 eV (film, 6 K, VUV absorption)."], "ground_state": {"method": "r²SCAN+rVV10", "program": "dft", "energy_above_hull_meV_per_atom": 0, "magnetic_order": "none"}, "notes_on_the_results": {"notes": ["Without the coupling, neither edge is a threefold level that lies clear of the other bands, so no split-off energy is given."]}, "run_times": {"this_property": ["r²SCAN single point, 2 runs (4 atoms): 2 s (96 k-points) and 2 s (490 k-points) on 4 vCPUs (AMD EPYC).", "r²SCAN single point with band energies, 2 runs (4 atoms, 96 k-points): 1 s (bands at 12 k-points) and 2 s (bands at 88 k-points) on 4 vCPUs (AMD EPYC).", "r²SCAN+SOC single point with band energies (4 atoms, 96 k-points, with a search for the band edges): 17 s on 4 vCPUs (AMD EPYC).", "Together these used 96 vCPU-seconds."]}}